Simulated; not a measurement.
{"formula": "ScHfCoCu", "space_group": "F-43m", "property": "magnetic ground state among collinear orders", "method": {"name": "r²SCAN", "program": "dft", "known_error": "On metals of V to Ni other than oxides and halides in our tests, it told rightly whether a magnet has a net moment or is an antiferromagnet in 82 of 96, made strong magnets' net moments 14% too large on average, and gave moments to 13 of 22 that have no magnetic order. Its competing phases and elements may have used any of our builds. Put on one zero, their energies agreed within 0.13 meV per atom in nine of ten, but about one magnetic run in fifty ended in another state."}, "notes": ["The moments are spins alone, and a site's is that within a sphere whose radius is about 0.4 of its atom's shortest bond.", "The values with spin–orbit coupling rest on a further run, with no atom moved and the spins started along c. All the others leave it out.", "The polarisation is averaged over about 0.1 eV.", "Moments that are too large can reverse the polarisation's sign, as they do in iron.", "r²SCAN puts the magnetic metals Cr, Fe and Co too low in energy beside many of their compounds, so one that has been made can seem unstable, most of all where that element is among its competing phases.", "In our tests r²SCAN made most magnetic metals' net moments too large, a few by over half. A weak moment can be several times too large, and even a large one may not be real."], "caution": "Some of these results are doubtful; see the notes after them.", "values": {"magnetic_order": "ferromagnetic", "kind_of_order_is_decided_in_this_method": true, "net_moment_μB_per_formula_unit": 0.5, "magnetisation_T": 0.089, "site_moments_μB": {"Sc": -0.19, "Hf": -0.19, "Co": 1.35, "Cu": -0.05}, "spin_polarisation_at_fermi_level_percent": 10, "with_spin_orbit": {"sizes_of_spin_moments_μB": {"Sc": 0.19, "Hf": 0.19, "Co": 1.34}, "net_spin_moment_μB_per_formula_unit": 0.49}, "without_it_on_the_same_k_points": {"sizes_of_spin_moments_μB": {"Sc": 0.19, "Hf": 0.19, "Co": 1.35}, "net_spin_moment_μB_per_formula_unit": 0.48}, "list_of_orders": [{"order": "parallel spins", "energy_meV_per_magnetic_atom": 0}, {"order": "spins opposed in 1/4 of the Co–Co pairs at 4.51 Å and half at 6.38 Å", "energy_meV_per_magnetic_atom": 26}, {"order": "spins opposed in half of the Co–Co pairs at 4.51 Å and all at 6.38 Å", "energy_meV_per_magnetic_atom": 42}, {"order": "spins opposed in 2/3 of the Co–Co pairs at 4.51 Å and 1/3 at 6.38 Å", "energy_meV_per_magnetic_atom": 66}]}, "structure": {"cell": {"a": 6.378}, "sites": [["Sc", "4a", 0, 0, 0], ["Hf", "4b", 0.5, 0.5, 0.5], ["Co", "4c", 0.25, 0.25, 0.25], ["Cu", "4d", 0.75, 0.75, 0.75]], "relaxed_in": "r²SCAN", "starting_structure": "a calculated one from the Alexandria database"}, "ground_state": {"method": "r²SCAN", "program": "dft", "energy_above_hull_meV_per_atom": 90}, "notes_on_the_results": {"notes": ["By their coarse meshes of k-points, the list's energies can be several meV off.", "This is the lowest state found from six collinear starts. The list's distances and energies, per Co, are from rougher runs with fewer k-points, on the structure relaxed from parallel spins. With the two compared states relaxed and with the full k-points, the best other state of short period (spins opposed in half of the pairs at 4.51 Å and all at 6.38 Å) lies 50 meV per Co higher. An order that turns over less often, as with two layers up and two down, or unevenly, as with one spin in four, lies closer to parallel spins, at +26 meV per Co in the rougher runs, but isn't counted as the best other state. The list leaves out further states, from +67 up."]}}